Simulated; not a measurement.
{"formula": "Ba2GeSe4", "space_group": "P2_1/m", "property": "electronic permittivity and Born charges", "method": {"name": "HSE06 perturbation theory, with the ions held, on the structure from r²SCAN+rVV10", "program": "dft", "known_error": "In our tests of HSE06 on 19 crystals without moments, the electronic permittivity was typically 2% from the measured one, and at worst 35% too low."}, "notes": ["Those differ slightly, which adds to the error of any difference between the runs, and can by itself fail a check.", "The indices and the reflectance, at normal incidence, hold well below the gap and above the vibrations, and the polarisability is by Clausius and Mossotti's relation. A single permittivity is a mean over directions, and the single index and the reflectance follow from the mean electronic permittivity. The principal indices are listed lowest first, and the birefringence is their spread.", "Tensors have x along a and y in the plane of a and b, and a Born tensor is that of the atom at its site's listed position, with a row for each direction of the field. An element's sites are numbered in the structure's order.", "The structure's stability wasn't tested in HSE06.", "The remaining notes are on the crystal's structure and ground state.", "The gap in r²SCAN+rVV10 is typically 20 to 30% too narrow, by our tests."], "caution": "Some of these results are doubtful; see the notes after them.", "structure": {"cell": {"a": 7.001, "b": 7.081, "c": 9.173, "beta": 109.15}, "sites": [["Ba", "2e", 0.2135, 0.25, 0.0463], ["Ba", "2e", 0.2852, 0.25, 0.577], ["Ge", "2e", 0.7934, 0.25, 0.2111], ["Se", "2e", 0.5866, 0.25, 0.3681], ["Se", "2e", 0.6311, 0.25, 0.9409], ["Se", "4f", 0.0114, 0.5097, 0.2735]], "relaxed_in": "r²SCAN+rVV10", "starting_structure": "a measured one from the Crystallography Open Database"}, "values": {"electronic_permittivity": 5.35, "refractive_index": 2.31, "principal_refractive_indices": [2.274, 2.323, 2.339], "birefringence": 0.065, "reflectance_below_the_gap": 0.157, "electronic_polarisability_Å3_per_formula_unit": 30.3, "electronic_permittivity_tensor": [[5.22, 0, -0.09], [0, 5.47, 0], [-0.09, 0, 5.35]], "born_charges_e": [{"site": "Ba1", "mean": 2.53, "tensor": [[2.83, 0, -0.24], [0, 2.48, 0], [-0.02, 0, 2.29]]}, {"site": "Ba2", "mean": 2.93, "tensor": [[2.66, 0, 0.06], [0, 2.71, 0], [-0.16, 0, 3.41]]}, {"site": "Ge", "mean": 2.36, "tensor": [[2.32, 0, -0.22], [0, 2.21, 0], [-0.19, 0, 2.55]]}, {"site": "Se1", "mean": -2.13, "tensor": [[-2.6, 0, 0.72], [0, -1.67, 0], [0.73, 0, -2.13]]}, {"site": "Se2", "mean": -2.03, "tensor": [[-1.79, 0, -0.32], [0, -1.58, 0], [-0.44, 0, -2.73]]}, {"site": "Se3", "mean": -1.83, "tensor": [[-1.71, 0.02, 0], [-0.13, -2.08, -0.09], [0.04, 0.03, -1.7]]}]}, "ground_state": {"method": "r²SCAN+rVV10", "program": "dft", "energy_above_hull_meV_per_atom": 0, "magnetic_order": "none"}, "notes_on_the_results": {"notes": ["The field's k-mesh was a little too coarse. So HSE06's response is corrected by two thirds of the change that r²SCAN shows from that mesh to a converged one, since HSE06's electronic permittivity changed by about that share in our tests. Uncorrected, the mean electronic permittivity is 5.33."]}, "run_times": {"this_property": ["HSE06 single point (14 atoms, 12 k-points): 13 s on 16 vCPUs (AMD EPYC).", "HSE06 DFPT permittivity and Born charges with their ground state, 2 runs (14 atoms): 12 min (12 k-points) and 4.3 h (54 k-points) on 32 vCPUs (AMD EPYC).", "r²SCAN DFPT permittivity and Born charges with their ground state, 2 runs (14 atoms): 78 s (12 k-points) and 3.8 min (54 k-points) on 16 vCPUs (AMD EPYC).", "r²SCAN DFPT permittivity and Born charges with their ground state (14 atoms, 36 k-points, 36-point k-mesh for the density and further k-points of its own for the field's response): 73 s on 16 vCPUs (AMD EPYC).", "Together these used 146 vCPU-hours."]}}